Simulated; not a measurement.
{"formula": "Cs2AgSbCl6", "space_group": "Fm-3m", "property": "lattice thermal conductivity", "of": {"temperature_K": 300}, "method": {"name": "the phonons' Boltzmann equation with three-phonon, four-phonon and isotope scattering, and wave-like tunnelling between branches, on forces from r²SCAN+rVV10", "program": "The DFT code, phono3py 4.13 and FourPhonon 1.3, with our own scripts for the force constants", "known_error": "In our tests near 300 K, some in PBEsol, crystals that were too anharmonic for this method or had imaginary modes came out at 0.3 to 4 times the measured value."}, "notes": ["Wavevectors q are in the reciprocal axes of the conventional cell.", "The values leave out spin–orbit coupling.", "The remaining notes are on the crystal's structure and ground state.", "r²SCAN+rVV10 puts Cu's and Ag's filled d levels too high, so such a compound's gap is typically 1 to 2 eV too narrow, and can close."], "caution": "Some of these results are doubtful; see the notes after them.", "structure": {"cell": {"a": 10.616}, "sites": [["Cs", "8c", 0.25, 0.25, 0.25], ["Ag", "4a", 0, 0, 0], ["Sb", "4b", 0.5, 0.5, 0.5], ["Cl", "24e", 0.2512, 0, 0]], "relaxed_in": "r²SCAN+rVV10", "starting_structure": "a measured one from the Crystallography Open Database"}, "values": {"conductivity_W_per_m_K": null}, "ground_state": {"method": "r²SCAN+rVV10", "program": "dft", "energy_above_hull_meV_per_atom": 0, "magnetic_order": "none"}, "notes_on_the_results": {"notes": ["The conductivity isn't settled, since at 300 K the calculated widths of its phonons are on average 18.5% of their frequencies, counting none as over 100%, and we trust this perturbation theory only up to 8%. Without four-phonon scattering, whose calculated rates are unsure once they are so high, the mean width would be 12.2%. The fitted force constants give no imaginary phonon.", "The solution itself came to 0.58 W/(m K), as a mean over directions. That and the figures below may be far off, and count as no values. In our tests, crystals that were too anharmonic mostly came out at 0.4 to 0.9 times their measured conductivities, but CuI at 4 times. The force constants were fitted to the forces in 52 randomly displaced supercells, with Born charges found by perturbation theory with r²SCAN.", "The heat capacity is 1.35 MJ/(m³ K). In displacements as large as classical thermal motion's, the cubic forces are 29% of the harmonic ones. The strongest bonds set that figure, which says little of a loosely held atom. Over all the modes, most of which carry little heat, the phonons' widths are on average 18.5% of their frequencies, and would be 12.2% without four-phonon scattering. Four-phonon collisions make 27% of the scattering of those that carry the heat.", "Half of the heat is carried by phonons below 61 cm⁻¹, and nine tenths below 190, in a spectrum that reaches 278 and whose widest gap runs from 129 to 151. Half is carried by free paths of over 0.91 nm, in modes that hold 6.2% of the heat capacity. Half is carried by phonons that are faster than 1.8 km/s, and half by those that live longer than 0.46 ps. These medians follow whichever modes still carry the heat, so more scattering can raise them.", "By frequency, in steps of 25 cm⁻¹ from zero, the shares of the heat are 28, 14, 15, 7, 10, 1, 10, 6 and 6%, with 3% above 225. By branch, counted from the lowest at each wavevector, the first 6 carry 12, 12, 14, 2, 1 and 1%, and the other 24 together 60%.", "These are the 8 modes with the largest shares of the heat on this mesh of 729 wavevectors, each with its number of equivalent wavevectors, its frequency, speed and lifetime, and their joint share: branch 3 at q = (1/9, 1/9, 1/9), ×8, 20 cm⁻¹, 3.2 km/s, 8.6 ps, 7.7%; branch 3 at q = (2/9, 0, 0), ×6, 24 cm⁻¹, 3.1 km/s, 5.5 ps, 3.2%; branch 1 at q = (1/9, 1/9, 1/9), ×8, 12 cm⁻¹, 1.8 km/s, 7.7 ps, 2.3%; branch 2 at q = (1/9, 1/9, 1/9), ×8, 12 cm⁻¹, 1.8 km/s, 7.7 ps, 2.3%; branch 2 at q = (1/3, 1/9, 1/9), ×24, 20 cm⁻¹, 1.7 km/s, 4.1 ps, 2.2%; branch 1 at q = (1/3, 1/9, 1/9), ×24, 19 cm⁻¹, 1.5 km/s, 4.0 ps, 1.8%; branch 3 at q = (2/9, 2/9, 0), ×12, 32 cm⁻¹, 2.6 km/s, 2.3 ps, 1.7%; branch 2 at q = (2/9, 2/9, 0), ×12, 19 cm⁻¹, 1.7 km/s, 4.4 ps, 1.4%. The modes nearest Γ also stand for the longer waves that the mesh misses, so their shares, and those of the lowest frequencies, depend on the mesh. The four-phonon rates are sampled at random, so the lifetime and share of a mode that is scattered mostly that way can be far off.", "It would be 24% higher without four-phonon scattering, the same with one isotope of each element, and the same by relaxation times. Tunnelling between modes gives 47% of it, or 0.28 W/(m K), which is left out of the shares of the heat above. Our own correction for the longest sound waves, which phono3py's mesh samples poorly, gives 5% of the conductivity. In grains of 100 nm, whose walls scatter every phonon, it is 0.57 W/(m K), or 98% as much. Of the heat in those grains, tunnelling aside, half is carried below 64 cm⁻¹ and nine tenths below 190, and the lowest three branches carry 34%. Tunnelling isn't calculated again for the mean values without four-phonon scattering, with one isotope of each element and in grains, but is held at 0.28 W/(m K).", "By the fitted force constants, the lowest optical mode at Γ is 31 cm⁻¹, with 100% of its kinetic energy on Cl; and the lowest mode of the waves that double the cell, at X, is 35 cm⁻¹, moving the atoms mostly across the wavevector, with 100% of its kinetic energy on Cl. Under 40 cm⁻¹ the fit can be off by tens of cm⁻¹, and can hide a weak instability.", "At 300 K its phonons are strongly damped. Heat then also shifts their frequencies, which is left out, and can change the value by a third or more.", "A separate calculation of its harmonic spectrum, by frozen waves, found no imaginary mode at its own wavevectors."]}, "run_times": {"this_property": ["Drawing of randomly displaced supercells: 1 s on 4 vCPUs (AMD EPYC).", "r²SCAN+rVV10 single point, 56 runs: from 10 s (30 atoms, 9 k-points) to 32 s (50 atoms, 12 k-points) on 16 vCPUs (AMD EPYC), summing to 15 min.", "r²SCAN DFPT permittivity and Born charges with their ground state (10 atoms, 4×4×4 k-mesh, further k-points of its own for the field's response): 11 s on 16 vCPUs (AMD EPYC).", "phono3py and FourPhonon, phonon Boltzmann transport with three-phonon scattering and randomly sampled four-phonon processes, after a fit of force constants to given forces (10 atoms, 729 three-phonon q-points): 55 s on 16 vCPUs (AMD EPYC).", "Together these used 4.3 vCPU-hours."]}}